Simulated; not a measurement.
{"formula": "Mg2Ag4Zn", "space_group": "Cmmm", "property": "electric field gradients and quadrupole couplings", "method": {"name": "r²SCAN", "program": "dft", "known_error": "In our tests on 74 crystals, 83 quadrupole couplings of various elements lay typically 10% from the measured ones, and within 25% four times in five, though small ones can be far off."}, "notes": ["The gradients are for atoms at rest. Vzz is the tensor's principal value of largest size. A coupling is the size of eQVzz/h, for the isotope's tabulated quadrupole moment Q (Stone, IAEA, INDC(NDS)-0833, 2021). A site's number counts its element's sites in the structure's order."], "caution": "Some of these results are doubtful; see the notes after them.", "values": {"sites": {"Mg": {"Vzz_1e21_V_per_m2": 1.12, "asymmetry": 0.42, "isotope": "25Mg", "quadrupole_coupling_size_MHz": 5.41, "highest_NQR_line_MHz": 1.57}, "Ag1": {"Vzz_1e21_V_per_m2": 7.37, "asymmetry": 0.29}, "Ag2": {"Vzz_1e21_V_per_m2": -2.58, "asymmetry": 0.6}, "Zn": {"Vzz_1e21_V_per_m2": -0.61, "asymmetry": 0.46, "Vzz_axis": "along b", "isotope": "67Zn", "quadrupole_coupling_size_MHz": 1.8, "highest_NQR_line_MHz": 0.52}}}, "structure": {"cell": {"a": 7.654, "b": 8.088, "c": 4.183}, "sites": [["Mg", "4g", 0.2044, 0, 0], ["Ag", "4f", 0.25, 0.25, 0.5], ["Ag", "4i", 0, 0.2898, 0], ["Zn", "2c", 0.5, 0, 0.5]], "relaxed_in": "r²SCAN", "starting_structure": "a calculated one from the Alexandria database"}, "ground_state": {"method": "r²SCAN", "program": "dft", "energy_above_hull_meV_per_atom": 97, "magnetic_order": "none"}, "notes_on_the_results": {"notes": ["At Zn, a coarser mesh of k-points changes the gradient by 14%.", "At Mg, Ag1 and Ag2, a coarser mesh of k-points may change the gradient by up to a quarter, or by 0.04 × 10²¹ V/m² where it is small."]}, "run_times": {"this_property": ["r²SCAN single point with electric field gradients, 2 runs (7 atoms): 10 s (1,440 k-points) and 21 s (3,146 k-points) on 16 vCPUs."]}}